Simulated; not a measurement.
{"formula": "Ba2Sc2O5", "space_group": "Pbam", "property": "electronic permittivity and Born charges", "method": {"name": "HSE06 perturbation theory, with the ions held, on the structure from r²SCAN", "program": "dft", "known_error": "In our tests of HSE06 on 19 crystals without moments, the electronic permittivity was typically 2% from the measured one, and at worst 35% too low."}, "notes": ["Those differ slightly, which adds to the error of any difference between the runs, and can by itself fail a check.", "The indices and the reflectance, at normal incidence, hold well below the gap and above the vibrations, and the polarisability is by Clausius and Mossotti's relation. A single permittivity is a mean over directions, and the single index and the reflectance follow from the mean electronic permittivity. The principal indices are listed lowest first, and the birefringence is their spread.", "Tensors have x along a and y in the plane of a and b, and a Born tensor is that of the atom at its site's listed position, with a row for each direction of the field. An element's sites are numbered in the structure's order.", "The structure's stability wasn't tested in HSE06.", "The remaining notes are on the crystal's structure and ground state.", "The gap in r²SCAN is typically 20 to 30% too narrow, by our tests."], "caution": "Some of these results are doubtful; see the notes after them.", "values": {"electronic_permittivity": 3.85, "refractive_index": 1.96, "principal_refractive_indices": [1.953, 1.96, 1.972], "birefringence": 0.019, "reflectance_below_the_gap": 0.105, "electronic_polarisability_Å3_per_formula_unit": 16.4, "electronic_permittivity_tensor": [[3.81, 0, 0], [0, 3.89, 0], [0, 0, 3.84]], "born_charges_e": [{"site": "Ba", "mean": 2.65, "tensor": [[2.72, 0.23, 0], [0.25, 2.79, 0], [0, 0, 2.43]]}, {"site": "Sc", "mean": 3.61, "tensor": [[3.44, -0.52, 0], [-0.67, 3.49, 0], [0, 0, 3.91]]}, {"site": "O1", "mean": -2.54, "tensor": [[-2.41, 0.56, 0], [0.78, -3.06, 0], [0, 0, -2.13]]}, {"site": "O2", "mean": -2.54, "tensor": [[-2.12, -0.08, 0], [-0.12, -2.15, 0], [0, 0, -3.35]]}, {"site": "O3", "mean": -2.45, "tensor": [[-2.83, -0.72, 0], [-0.65, -2.6, 0], [0, 0, -1.92]]}]}, "structure": {"cell": {"a": 5.967, "b": 11.808, "c": 3.996}, "sites": [["Ba", "4g", 0.2344, 0.1264, 0], ["Sc", "4h", 0.2364, 0.8674, 0.5], ["O", "2b", 0, 0, 0.5], ["O", "4g", 0.1928, 0.4013, 0], ["O", "4h", 0.0202, 0.742, 0.5]], "relaxed_in": "r²SCAN", "starting_structure": "a calculated one from the Materials Project"}, "ground_state": {"method": "r²SCAN", "program": "dft", "energy_above_hull_meV_per_atom": 18, "magnetic_order": "none"}, "notes_on_the_results": {"notes": ["The field's k-mesh was a little too coarse. So HSE06's response is corrected by two thirds of the change that r²SCAN shows from that mesh to a converged one, since HSE06's electronic permittivity changed by about that share in our tests. Uncorrected, the mean electronic permittivity is 3.79."]}, "run_times": {"this_property": ["HSE06 single point (18 atoms, 8 k-points): 11 s on 16 vCPUs (AMD EPYC).", "HSE06 DFPT permittivity and Born charges with their ground state (18 atoms, 8 k-points): 5.6 min on 16 vCPUs (AMD EPYC).", "r²SCAN DFPT permittivity and Born charges with their ground state (18 atoms, 8 k-points): 4.5 min on 4 vCPUs (Intel Xeon).", "r²SCAN DFPT permittivity and Born charges with their ground state (18 atoms, 32 k-points, 32-point k-mesh for the density and further k-points of its own for the field's response): 17 s on 16 vCPUs (AMD EPYC).", "Together these used 1.9 vCPU-hours."]}}